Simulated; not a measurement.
{"formula": "K3UI2Cl6", "space_group": "C2/m", "property": "magnetic ground state among collinear orders", "method": {"name": "r²SCAN+U (U = 1 eV on uranium)", "program": "dft", "known_error": "On oxides and halides of Ce and uranium we have tested it on only two measured magnets, which are too few to give its error."}, "notes": ["The moments are spins alone, and a site's is that within a sphere whose radius is about 0.4 of its atom's shortest bond.", "A label such as Cl1 counts that element's sites, in the structure's order.", "The values with spin–orbit coupling rest on a further run, with no atom moved and the spins started along c. All the others leave it out. A small change in an actinide's spin doesn't show that the coupling matters little.", "The moments on uranium are the spins alone, without the orbital moment, which opposes the spin and is usually as large or larger. The real moments on uranium, and their order, may be quite different, or they may vanish.", "The ground state's two gaps alone don't show whether spin–orbit coupling has inverted the bands.", "In our tests on UO₂, CeO₂ and CeF₃, the gap in r²SCAN+U was about 1 to 3 eV too narrow (against the measured gaps in Chen and Kaltsoyannis, J. Phys. Chem. C 126, 11426, 2022; Lukens et al., Chemical Science, 2023; and Itoh et al., Journal of Luminescence, 2009).", "With spin–orbit coupling a gap in r²SCAN+U is usually too narrow, unless the bands are inverted, so it needn't be nearer the real one than the gap without."], "caution": "Some of these results are doubtful; see the notes after them.", "structure": {"cell": {"a": 17.1, "b": 9.001, "c": 5.827, "beta": 90.48}, "sites": [["K", "2a", 0, 0, 0], ["K", "4f", 0.25, 0.25, 0.5], ["U", "2d", 0, 0.5, 0.5], ["I", "4i", 0.195, 0, 0.915], ["Cl", "4i", 0.3776, 0, 0.2545], ["Cl", "8j", 0.0646, 0.2965, 0.2627]], "relaxed_in": "r²SCAN+U (U = 1 eV on uranium)", "starting_structure": "a calculated one from the Alexandria database"}, "values": {"magnetic_order": "ferromagnetic", "kind_of_order_is_decided_in_this_method": false, "net_moment_μB_per_formula_unit": 1.0, "magnetisation_T": 0.026, "site_moments_μB": {"U": 1.17, "Cl1": -0.05, "Cl2": -0.04}, "with_spin_orbit": {"sizes_of_spin_moments_μB": {"U": 1.08}, "net_spin_moment_μB_per_formula_unit": 0.93}, "without_it_on_the_same_k_points": {"sizes_of_spin_moments_μB": {"U": 1.18}, "net_spin_moment_μB_per_formula_unit": 1.0}, "list_of_orders": [{"order": "spins opposed in all of the U–U pairs at 5.83 Å, none at 9.00 Å and none at 9.66 Å", "energy_meV_per_magnetic_atom": 0.0}, {"order": "parallel spins", "energy_meV_per_magnetic_atom": 0}, {"order": "spins opposed in all of the U–U pairs at 5.83 Å, all at 9.00 Å and half at 9.66 Å", "energy_meV_per_magnetic_atom": 0.1}, {"order": "spins opposed in none of the U–U pairs at 5.83 Å, all at 9.00 Å and half at 9.66 Å", "energy_meV_per_magnetic_atom": 0.1}]}, "ground_state": {"method": "r²SCAN+U", "program": "dft", "energy_above_hull_meV_per_atom": 88}, "notes_on_the_results": {"notes": ["By their coarse meshes of k-points, the list's energies can be several meV off.", "The lowest orders that were compared lie within 1 meV per magnetic atom of each other, so in this method the crystal would order only below about 10 K, if at all, unless other pairs of spins couple more strongly.", "The magnetic order is undecided, since the lowest states are too close to rank with confidence. One of them has opposed spins and no net moment, and the values are for another.", "This is the lowest state found from seven collinear starts. The list's distances and energies, per U, are from rougher runs with fewer k-points, on the structure relaxed from parallel spins. With the full k-points, and relaxed only where that promised a gain, the best other state lies within 0.1 meV per U of it. The list leaves out further states, from +0.1 up.", "The electrons with a U may settle in several states, and this is the lowest that a search found in this cell."]}}